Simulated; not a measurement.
{"property": "capture of carriers at a defect's level", "host": "monoclinic HfO₂", "formula": "HfO2", "space_group": "P2_1/c", "defect": "Sr on a site of Hf next to a vacancy of O", "symbol": "Sr_Hf–v_O", "level": "(-1/-2)", "lies_on": "site 2 of O's 2 kinds (3 Hf at a mean 2.08 Å in the crystal)", "series": ["Capture at the levels of Sr_Hf–v_O in monoclinic HfO₂", "Capture at the (-1/-2) level of Sr_Hf in monoclinic HfO₂, alone and with a neighbouring defect", "Capture at the (-1/-2) level of v_O in monoclinic HfO₂, alone and with a neighbouring defect"], "method": "Every value is calculated by DFT, and not measured, in our plane-wave PAW DFT code. Each is under its method's name: the screened hybrid HSE06; DD-r²SCAN, which is r²SCAN with a share of 1/ε∞ = 0.22 of unscreened exact exchange; the middle-range hybrid HISS; or plain r²SCAN, whose gap is too narrow. The cell has 144 sites, on r²SCAN's lattice, with one mean-value k-point and smooth cutoffs centred on 510 eV (HSE06 and HISS) and 540 eV (DD-r²SCAN and r²SCAN). Each charge's start came from a search of many sites, shapes and spins in r²SCAN and HSE06, on an earlier build. HSE06 relaxed those starts. To find two states that a downhill path joins, one charge's structure is then given the other charge and relaxed. Each method relaxed both states at those spins, and followed each along the line through the minima, with closed shells kept unpolarised. Lower electronic states were searched for at both minima's structures, and not at the other points. The points take a looser SCF tolerance than the default, which moved a test's energy by under 0.2 meV. Where the carrier leaves its orbital on the defect, the difference of the two curves is extended as a straight line. Levels have Kumagai and Oba's correction (Phys. Rev. B 89, 195205), and count from that method's own band edges. The ions beyond the cell are added, as a second vibration that a point charge displaces, to the relaxation energies, Huang–Rhys factors, light, barriers and cross-sections. Cross-sections follow Alkauskas, Yan and Van de Walle (Phys. Rev. B 90, 075202), on each method's anharmonic curves. All take HSE06's electron–phonon coupling with the bands within 26 meV of the edge, uncorrected for the cell's charge, and a point charge's Sommerfeld factor at HSE06's harmonic mean mass. That analysis is by our own code. There is no spin–orbit coupling, dispersion term, vibrational entropy or narrowing of the gap by vibrations.", "lab_check": {"result": "This kind missed most of the marks that were set before it was compared with measurements. Only its levels passed. The figures are HSE06's, mostly for Si, Ge and GaN, and no gate oxide or silicon nitride was checked.", "levels": "Passed in HSE06 and DD-r²SCAN, and missed in the other two. 55 of 57 were found, and missed by 0.13 eV on average (10% of the gap), and by up to 0.67. DD-r²SCAN's missed by 0.13, HISS's by 0.18 and r²SCAN's by 0.28. Differences within a host missed by 0.14 eV, which is 90% of their mean size, though those over 0.2 eV had the right sign in 93% of pairs. The only three in oxides (Ga₂O₃ and ZnO) were all about 0.4 eV too shallow (34 to 71% of their depth). HSE06's gaps of GaN and AlN are 8% too narrow, and the other hybrids' 5 to 16% too wide. Oxides' gaps may be further off.", "relaxation_energies": "Missed. 20 were too large by 0.17 eV on average (53% of the measured mean), as an offset and not a factor, and the other hybrids' were larger still. In GaN about 0.07 eV of that comes from how the measured ones are defined. Changes within a host were good to 28%, and those over 0.1 eV had the right sign in 96% of pairs. Ten phonon energies were 37% too low, largely as they leave out the ions beyond the cell.", "light": "Missed. All 16 energies were too low, by 0.45 eV on average (17%; DD-r²SCAN's missed by 12% and HISS's by 11%) and by up to 1.3 in ZnO, though changes over 0.2 eV within a host all had the right sign. Ten widths in GaN were within 11% on average, but their order was unreliable.", "cross_sections": "Missed badly. 30 of 44 got a value. The 16 that release under three times their relaxation energy were off by a median factor of 10, and by up to 10⁵. The other 14 were off by a median factor of about 6,000, and by up to 10¹⁰ or more, nearly all too low, as were all 7 at attractive centres.", "barriers": "Missed. The cross-sections' own had a value for only 11, which missed by 0.02 eV on average, or as much as their size. Of the 16 classical barriers on the curves, 8 were under 0.1 eV, and the rest were 0.12 to 2.3 eV. So a high barrier or a small cross-section here doesn't show that the real capture is slow."}, "known_error": "A random sample, of 69 levels of 25 defects, was repeated in HSE06 in a cell about twice as large, at one k-point. In gaps over 2 eV the levels moved by 0.3% of the gap on average, the relaxation energies by 1.5% of their mean and the barriers by 5% of theirs. In narrower gaps those were 1.3%, 7% and 27%, the last mostly in a few cases. Cross-sections typically moved under twofold, but at worst by over 10⁵ (in Ge). By the later, fuller set of those repeats, about one in nine distances between the minima, and one in seven Huang–Rhys factors, moved by 10% or more. Searching 26 crossings in all coordinates changed their barriers by about 20% of their mean, and lowered 5 by over 0.1 eV. In a small cell, VASP's HSE06 repeated 172 sums of the two relaxation energies to 0.3% of their mean in the wider gaps, and to 0.5% in the narrower. In one more it ended in another electronic state, and was 55% higher. A barrier that rests on an extended curve is rough. Searching 61 defects again, with three times the random moves, found a lower state at 7 of their 183 stable charges (4%).", "definitions": "Q is the mass-weighted distance along the straight line from the higher charge's minimum (x = 0) to the lower's (x = 1). A charge's relaxation energy is its energy at the other's structure above its own minimum. Its phonon energy is from the cell's curvature along Q about that minimum, and its Huang–Rhys factor counts the phonons in its relaxation. A barrier on the curves is the least classical energy at which the two states meet, with the carrier at its band's edge. Tunnelling or a crossing off the line can make a real activation energy far lower, and a repulsive centre's field adds to it. Marcus's is (released − λ)²/4λ, for the mean relaxation energy λ, where the two are within twofold. A capture is inverted if it releases more than the final charge's relaxation energy. Light's energies are vertical ones, between the level and that band's edge. They're given where they lie in the gap and both charges keep the carrier on the defect, and don't show that it glows. A width is at half height, for a Gaussian. It takes one vibration along the line for all those in the cell, and so is narrower than they would give wherever soft and stiff ones both take part. A cross-section is for direct capture by many phonons alone, into one final structure, and is the coefficient over √(3kT/m), with the density-of-states mass. It leaves out capture through excited or hydrogen-like states, other vibrations, Auger capture and light, so a real one can be far larger. The carrier is taken to be in its band, though many oxides trap holes by themselves. A host's atom between the sites, with an empty site beside it, has sometimes just swung aside by about 1 Å, with its bonds whole. A small v is a vacancy.", "notes_with_values_in_HSE06_unless_they_name_another_method": ["In this host HSE06 traps a hole with no defect, about 0.11 eV from its band's edge. So a defect binds one only by as much as its level is deeper than that."], "band_gap_eV": {"HSE06": 5.72, "DD-r²SCAN": 6.58, "HISS": 6.58, "r²SCAN": 4.59}, "level_above_valence_band_eV": {"HSE06": 4.95, "DD-r²SCAN": 5.47, "HISS": 5.62, "r²SCAN": 4.2}, "distance_between_the_minima_u½Å": {"HSE06": 2.96, "DD-r²SCAN": 2.99, "HISS": 3.02, "r²SCAN": 2.83}, "longest_move_of_an_atom_Å": {"HSE06": 0.16, "DD-r²SCAN": 0.17, "HISS": 0.17, "r²SCAN": 0.15}, "part_of_each_relaxation_energy_from_ions_beyond_the_cell_eV": 0.28, "states": [{"charge": -1, "net_spin_μB": 1, "structure_in_HSE06": "One Sr lies on a 7-fold site of Hf, with 6 O at 2.27 to 2.53 Å. A 3-fold site of O is empty, 1.81 Å from the Sr.", "relaxation_energy_eV": {"HSE06": 1.01, "DD-r²SCAN": 1.03, "HISS": 1.08, "r²SCAN": 0.93}, "phonon_energy_meV": {"HSE06": 27, "DD-r²SCAN": 28, "HISS": 28, "r²SCAN": 27}, "Huang_Rhys_factor": {"HSE06": 30.0, "DD-r²SCAN": 31.0, "HISS": 32.0, "r²SCAN": 28.0}}, {"charge": -2, "net_spin_μB": 0, "structure_in_HSE06": "One Sr lies on a 7-fold site of Hf, with 6 O at 2.28 to 2.55 Å. A 3-fold site of O is empty, 1.82 Å from the Sr.", "relaxation_energy_eV": {"HSE06": 0.93, "DD-r²SCAN": 0.96, "HISS": 1.01, "r²SCAN": 0.83}, "phonon_energy_meV": {"HSE06": 25, "DD-r²SCAN": 26, "HISS": 26, "r²SCAN": 25}, "Huang_Rhys_factor": {"HSE06": 29.0, "DD-r²SCAN": 30.0, "HISS": 31.0, "r²SCAN": 25.0}}], "electron_capture": {"reaction": "Sr_Hf–v_O(-1) + e⁻ → Sr_Hf–v_O(-2)", "centre": "repulsive", "energy_released_eV": {"HSE06": 0.77, "DD-r²SCAN": 1.11, "HISS": 0.95, "r²SCAN": 0.39}, "barrier_on_the_curves_eV": {"HSE06": 0.01, "DD-r²SCAN": 0.01, "HISS": 0.0, "r²SCAN": 0.07}, "Marcus's_barrier_eV": {"HSE06": 0.01, "DD-r²SCAN": 0.0, "HISS": 0.0, "r²SCAN": 0.07}, "emitted_light_eV": {"DD-r²SCAN": 0.14}, "absorbed_light_that_frees_the_carrier_eV": {"HSE06": 1.78, "DD-r²SCAN": 2.14, "HISS": 2.03, "r²SCAN": 1.32}, "doubts_on_the_cross_section": "The coupling along the line is very weak, as it is where symmetry forbids it, so other vibrations, or a band just past the edge, may carry the capture.", "direct_multiphonon_cross_section_at_300_K_cm²": {"HSE06": 5.8e-19, "DD-r²SCAN": 7.1e-19, "HISS": 7.7e-19, "r²SCAN": 5.8e-20}, "its_range_among_the_hybrids_in_decades": 0.1, "in_HSE06": {"coupling_eV_per_u½Å": 0.0019, "coupling_taken_at": "Sr_Hf–v_O(-2)", "Sommerfeld_factor_at_300_K": 0.009, "coefficient_at_300_K_cm³_per_s": 5.4e-12, "cross_section_cm²": {"150 K": 1.7e-19, "450 K": 9.5e-19}, "its_activation_energy_near_300_K_eV": 0.04}}, "hole_capture": {"reaction": "Sr_Hf–v_O(-2) + h⁺ → Sr_Hf–v_O(-1)", "centre": "attractive", "energy_released_eV": {"HSE06": 4.95, "DD-r²SCAN": 5.47, "HISS": 5.62, "r²SCAN": 4.2}, "barrier_on_the_curves_eV": {"HSE06": "over 2.5", "DD-r²SCAN": "over 2.5", "HISS": "over 2.5", "r²SCAN": "over 2.5"}, "Marcus's_barrier_eV": {"HSE06": "over 2.5", "DD-r²SCAN": "over 2.5", "HISS": "over 2.5", "r²SCAN": "over 2.5"}, "emitted_light_eV": {"HSE06": 3.94, "DD-r²SCAN": 4.44, "HISS": 4.55, "r²SCAN": 3.26}, "its_width_at_0_K_eV": {"HSE06": 0.48, "DD-r²SCAN": 0.49, "HISS": 0.5, "r²SCAN": 0.47}, "absorbed_light_that_frees_the_carrier_eV": {"DD-r²SCAN": 6.44}, "doubts_on_the_cross_section": "In HSE06 the capture releases over three times its relaxation energy, where one vibration gives far too little, and other routes usually take over. An attractive centre often captures much faster through its hydrogen-like states.", "direct_multiphonon_cross_section_at_300_K_cm²": {"HSE06": "under 1e-24", "DD-r²SCAN": "under 1e-24", "HISS": "under 1e-24", "r²SCAN": "under 1e-24"}, "in_HSE06": {"coupling_eV_per_u½Å": 0.003, "coupling_taken_at": "Sr_Hf–v_O(-1)", "Sommerfeld_factor_at_300_K": 30.0}}, "agreement_between_methods": {"the_level_lies": {"in the gap's upper half": "HSE06, DD-r²SCAN, HISS and r²SCAN"}, "the_lower_barrier_on_the_curves_is": {"the electron's": "HSE06, DD-r²SCAN, HISS and r²SCAN"}, "the_electron's_capture_is": {"not inverted": "HSE06, HISS and r²SCAN", "inverted": "DD-r²SCAN"}, "the_hole's_capture_is": {"inverted": "HSE06, DD-r²SCAN, HISS and r²SCAN"}, "range_of_λ_among_the_hybrids_as_percent_of_its_mean": 7}, "atoms_in_HSE06": {"orbital_that_takes_the_carrier": "By Löwdin's projections at x = 0.5 and one k-point, which can make like atoms differ, it has 35% on Hf1 (mostly d), 29% on Hf2 (mostly d) and 11% on Sr1 (mostly s), and 4% on the half of the atoms that is furthest from the defect.", "bonds_and_near_distances_that_change_most_Å_from_-1_to_-2": ["O13–Hf1 2.153 → 2.396", "Hf2–Hf1 3.554 → 3.312", "Hf1–Sr1 3.735 → 3.594", "Hf2–O12 2.083 → 2.181", "Hf4–O5 2.180 → 2.107", "O13–Hf5 2.285 → 2.214", "Hf2–Sr1 3.305 → 3.240", "Hf2–O11 2.239 → 2.298", "O5–Hf3 2.276 → 2.224"], "shortest_distances_between_a_vacancy's_neighbours_Å": ["Hf–Sr 3.30 → 3.24 (3.31 in the perfect crystal)", "Hf–Hf 3.55 → 3.31 (3.41 in the perfect crystal)", "Hf–Sr 3.73 → 3.59 (3.91 in the perfect crystal)"], "columns": "atom | place at x = 0, in Å from the defect's middle | move to x = 1, in Å | moments at x = 0 and 1, in μB | Bader charges likewise", "nearest_atoms": ["Sr1 | -0.77 0.44 -0.16 | 0.00 0.01 -0.01 | 0.17 0.00 | 1.53 1.52", "Hf1 | 2.01 -2.02 -0.54 | -0.08 0.12 0.08 | 0.30 0.00 | 2.42 2.03", "Hf2 | 1.56 0.24 2.17 | -0.03 -0.07 -0.07 | 0.26 0.00 | 2.51 2.31", "O1 | 0.27 2.33 -0.87 | -0.02 0.03 0.01 | 0.00 0.00 | -1.35 -1.35", "O2 | -1.76 -1.00 -1.68 | 0.00 0.00 -0.01 | 0.00 0.00 | -1.40 -1.40", "O3 | -0.12 1.28 1.97 | -0.01 0.00 0.00 | 0.01 0.00 | -1.36 -1.36", "O4 | -2.17 -1.06 1.14 | -0.01 0.00 0.00 | 0.00 0.00 | -1.40 -1.40", "O5 | 3.01 -0.93 1.07 | 0.14 0.00 0.05 | 0.05 0.00 | -1.46 -1.44", "O6 | -2.14 1.74 -1.85 | -0.01 0.01 -0.01 | 0.00 0.00 | -1.40 -1.40", "O7 | -2.60 1.79 0.96 | -0.01 0.01 0.00 | 0.00 0.00 | -1.40 -1.41", "O8 | 1.12 -1.18 -2.28 | 0.02 -0.04 -0.04 | 0.02 0.00 | -1.39 -1.39", "O9 | 0.20 -2.95 -0.74 | -0.01 -0.02 -0.02 | 0.01 0.00 | -1.39 -1.39", "O10 | 0.36 -1.34 2.72 | -0.01 -0.01 0.04 | 0.02 0.00 | -1.39 -1.38", "O11 | 2.59 1.75 0.88 | 0.04 0.03 0.00 | 0.01 0.00 | -1.43 -1.43", "Hf3 | 4.15 0.64 -0.11 | -0.01 -0.01 0.01 | 0.02 0.00 | 2.76 2.76", "O12 | 2.20 1.69 3.52 | 0.01 0.00 -0.01 | 0.01 0.00 | -1.40 -1.41", "O13 | 3.01 -3.49 -1.74 | 0.06 -0.06 -0.02 | 0.02 0.00 | -1.41 -1.41", "Hf4 | 3.73 -2.40 2.50 | 0.01 0.00 0.01 | 0.01 0.00 | 2.76 2.75", "Hf5 | 4.19 -4.57 -0.10 | -0.02 0.02 -0.01 | 0.00 0.00 | 2.77 2.77"]}, "curves_in_HSE06": {"columns": "x | Q in u½Å | the cell's energy in eV above its own minimum, of Sr_Hf–v_O(-1) | of Sr_Hf–v_O(-2). Brackets mark a point that the curve leaves out, as one charge's electrons are changing their state there or before it, and a dash one that wasn't obtained.", "points": ["-1.64 | -4.86 | 2.545 | –", "-1.25 | -3.70 | 1.426 | (2.790)", "-0.85 | -2.52 | 0.622 | (2.031)", "-0.43 | -1.28 | 0.152 | 1.291", "0.00 | 0.00 | 0.000 | 0.648", "0.25 | 0.74 | 0.047 | 0.369", "0.50 | 1.48 | 0.186 | 0.166", "0.75 | 2.22 | 0.412 | 0.042", "1.00 | 2.96 | 0.724 | 0.000", "1.46 | 4.31 | 1.511 | 0.146", "1.92 | 5.69 | 2.604 | 0.610", "2.39 | 7.06 | 3.988 | 1.411", "2.86 | 8.47 | 5.726 | 2.613"]}, "host_crystal": {"primitive_cell_Å": ["5.1136 0.0000 -0.0068", "0.0000 5.1816 0.0000", "-0.8647 0.0000 5.2237"], "supercell_matrix": [[-1, 2, -1], [1, 2, 1], [2, -1, -1]], "nearest_image_Å": 12.4, "means_over_directions_in_r²SCAN": {"optical_permittivity": 4.55, "static_permittivity": 17.6, "mean_longitudinal_optical_phonon_meV": 83}, "masses_of_one_band_and_valley_in_HSE06": {"electron": {"density_of_states": 1.6, "harmonic_mean": 1.3}, "hole": {"density_of_states": 3.1, "harmonic_mean": 2.7}}}, "run_times": ["HSE06 relaxation and search for lower electronic states in our DFT code, 3 runs (143 atoms): 32 to 38 s each on one H100.", "HSE06 in our DFT code: both charges' relaxations, the points of both curves, and the searches for lower electronic states (143 atoms): 241 s on one H100.", "HSE06 relaxation of the perfect supercell, and band edges in the primitive cell, in our DFT code (144 atoms): 19 s on one H200.", "HSE06 electron–phonon couplings with the band edges in our DFT code (143 atoms): 170 s on one H100.", "DD-r²SCAN in our DFT code: both charges' relaxations, the points of both curves, and the searches for lower electronic states (143 atoms): 297 s on one H100.", "DD-r²SCAN relaxation of the perfect supercell, and band edges in the primitive cell, in our DFT code (144 atoms): 17 s on one H200.", "HISS in our DFT code: both charges' relaxations, the points of both curves, and the searches for lower electronic states (143 atoms): 297 s on one H100.", "HISS relaxation of the perfect supercell, and band edges in the primitive cell, in our DFT code (144 atoms): 49 s on one H200.", "r²SCAN in our DFT code: both charges' relaxations, the points of both curves, and the searches for lower electronic states (143 atoms): 1,649 s on 32 vCPUs (AMD EPYC 9755).", "r²SCAN relaxation of the perfect supercell, and band edges in the primitive cell, in our DFT code (144 atoms): 20 s on 32 vCPUs (AMD EPYC)."]}